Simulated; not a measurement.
{"formula": "Co3S4", "space_group": "Fd-3m", "property": "Raman spectrum", "method": {"name": "harmonic modes at Γ, from force constants by displacements in r²SCAN", "program": "The DFT code, with our own scripts for the modes and their symmetries", "known_error": "In our tests on 11 magnets with a gap, ten of them with a U, half of 62 measured Raman lines were met within 1.2%, and nine in ten within 3.8%."}, "notes": ["Only a few kinds of bond are examined in naming a mode's motion, so it may also stretch others.", "Scattering by magnons is left out.", "The remaining notes are on the crystal's structure and ground state.", "r²SCAN's large moments can open a gap in a chalcogenide or pnictide of Fe, Co or Ni that is really a metal, as FeSe is, though a real gap may also be over twice as wide.", "r²SCAN can choose the wrong magnetic order, or give one to a crystal that really has none."], "structure": {"origin_choice": 2, "cell": {"a": 9.446}, "sites": [["Co", "8a", 0.125, 0.125, 0.125], ["Co", "16d", 0.5, 0.5, 0.5], ["S", "32e", 0.2618, 0.2618, 0.2618]], "relaxed_in": "r²SCAN", "starting_structure": "a measured one from the Crystallography Open Database"}, "values": {"lines_allowed_by_symmetry": 5, "strongest_line_cm-1": null, "strongest_line_percent_of_area": null, "strongest_line_efficiency_1e-9_per_cm_per_sr": null, "total_efficiency_1e-9_per_cm_per_sr": null, "lines": [{"frequency_cm-1": 156, "symmetry": "T2g", "kinetic_energy_and_motion": "Co 79%, S 21%"}, {"frequency_cm-1": 285, "symmetry": "Eg", "kinetic_energy_and_motion": "S 100%"}, {"frequency_cm-1": 339, "symmetry": "T2g", "kinetic_energy_and_motion": "S 90%"}, {"frequency_cm-1": 373, "symmetry": "T2g", "kinetic_energy_and_motion": "S 89%; stretches Co–S"}, {"frequency_cm-1": 392, "symmetry": "A1g", "kinetic_energy_and_motion": "S 100%; stretches Co–S"}], "optical_modes_by_where_symmetry_allows_them": {"Raman": "A1g + Eg + 3T2g", "infrared": "4T1u", "neither Raman nor infrared": "2A2u + 2Eu + T1g + 2T2u"}}, "ground_state": {"method": "r²SCAN", "program": "dft", "energy_above_hull_meV_per_atom": 0, "magnetic_order": "antiferromagnetic"}, "notes_on_the_results": {"notes": ["The lines' areas aren't calculated. The DFT code gives a magnet's only in a GGA, and in PBEsol without a U this one has no gap, or almost none.", "A separate calculation of its harmonic spectrum, by frozen waves, found no imaginary mode at its own wavevectors."]}, "run_times": {"this_property": ["r²SCAN finite-difference Γ-point phonons with their ground state (14 atoms, 6×6×6 k-mesh, spin-polarised): 2.3 min on 16 vCPUs (AMD EPYC).", "PBEsol single point (14 atoms, 4×4×4 k-mesh, spin-polarised): 9 s on 4 vCPUs (AMD EPYC).", "Together these used 38 vCPU-minutes."]}}